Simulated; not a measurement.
{"material": "ZrCr₂ on AlSb(110)", "family": "metallic compounds on III–V and II–VI semiconductors", "design": {"semiconductor": "AlSb", "face": "(110)", "contact": "ZrCr2"}, "name": "ZrCr₂ on AlSb(110)", "semiconductor": "AlSb", "semiconductor_face": "(110)", "contact": "ZrCr2", "contact_structure": "relaxed from COD 1524738", "contact_space_group": "Fd-3m", "spin": "none, so any magnetic order is left out", "terminating_element": null, "segregated_element": null, "method": "Periodic cells of alternating semiconductor and contact, each with two interfaces and its own orientation of the contact, which takes the strain. The learned potential PET-MAD chose each cell's endings and arrangement. Our DFT code then relaxed all but the semiconductor's middle in r²SCAN (PAW, 480 eV). A barrier joins r²SCAN's Fermi level to the bulk's HSE06 band edges through the electrostatic potential in that middle, with spin–orbit coupling in the valence edge. It and the interface energy are means of the cell's two interfaces. The interface energy is against the bulk semiconductor and the strained contact, whose strain energy is the learned potential's, at the chemical potentials given, which are in the middle of any range that is left free, and against the pure element for any added atoms. That with no reservoir has each cell at the potentials that favour it least, of those that the two crystals allow. A relaxation has settled once its forces are under 0.12 eV/Å and the next step promises under 0.03 eV, or once they are under 0.35 eV/Å and two steps have gained under 0.03 eV.", "check_against_measurements": {"summary": "This method failed its comparison with measurements on such contacts. Against 47 published barriers of cleanly laid contacts on III–V crystals, nearly all pure metals and two on an antimony-covered face, it was 0.30 eV off (root mean square), and 0.19 eV too low on average. The difference between two contacts on one crystal was 0.22 eV off, which is worse than the 0.17 eV of predicting none, though the difference between two semiconductors under one metal did beat that. These compounds, the ordered alloys and interface energies are unchecked. So these values are this method's, and aren't known to be a real contact's.", "properties": {}}, "notes": ["every interface is clean and at 0 K; the search lets the outer 3 to 4 Å of each crystal mix, which for a reactive metal can take up most or all of the contact, as that may be only 11 Å thick", "the search is short and can miss the lowest arrangement, and the barriers have no image lowering or band bending", "the k-mesh is shifted to leave out the zone's centre, so states at a band's very edge aren't sampled; a negative barrier means that the Fermi level lies in the band, and its size is rough", "VASP supplied the band edges' small steps from the k-mesh to the true extrema, and the spin–orbit shift"], "caution": "Some of these results are doubtful; see the notes after them.", "electron_barrier_eV": 0.77, "hole_barrier_eV": 0.8, "hse06_band_gap_eV": 1.57, "interface_energy_J_per_m2": 0.45, "interface_energy_with_no_reservoir_J_per_m2": 0.48, "values_are": "means over the cells", "cells_without_a_result": 0, "barrier_standard_error_eV": 0.1, "barrier_standard_error_is": "from the 0.14 eV by which such a contact's cells usually scatter", "chemical_potentials_against_the_elements_eV": {"Al": -0.27, "Sb": -0.27, "Zr": 0.0, "Cr": 0.0}, "cells": [{"contact_face": "(111)", "contact_strains_percent": [0.4, -1.6], "area_angstrom2": 108.0, "formula": "Al52Cr63Sb52Zr41", "electron_barrier_eV": 0.8, "hole_barrier_eV": 0.77, "interface_energy_J_per_m2": 0.35, "k_mesh": [4, 2, 1], "largest_force_eV_per_angstrom": 0.068, "relaxation_settled": true, "thickest_mixed_layer_angstrom": 2.1, "contact_atoms": 104, "contact_atoms_over_3.6_angstrom_from_the_semiconductors": 67, "structure_from_the_learned_potential": {"lattice_angstrom": [[-8.74, 0.0, 0.0], [-4.37, -12.361, 0.0], [1.338, 1.334, 42.774]], "species": ["Cr", "Cr", "Cr", "Cr", "Cr", "Cr", "Cr", "Cr", "Cr", "Cr", "Cr", "Cr", "Cr", "Cr", "Cr", "Zr", "Zr", "Zr", "Zr", "Zr", "Cr", "Cr", "Cr", "Cr", "Al", "Zr", "Zr", "Zr", "Zr", "Zr", "Al", "Al", "Al", "Zr", "Sb", "Sb", "Sb", "Sb", "Sb", "Sb", "Al", "Sb", "Al", "Sb", "Al", "Al", "Al", "Al", "Sb", "Sb", "Al", "Al", "Sb", "Sb", "Al", "Al", "Al", "Al", "Sb", "Sb", "Sb", "Sb", "Al", "Al", "Al", "Al", "Sb", "Sb", "Sb", "Sb", "Al", "Al", "Al", "Al", "Sb", "Sb", "Sb", "Sb", "Al", "Al", "Al", "Al", "Sb", "Sb", "Sb", "Sb", "Al", "Al", "Al", "Al", "Sb", "Sb", "Sb", "Sb", "Al", "Al", "Al", "Al", "Sb", "Sb", "Sb", "Sb", "Al", "Sb", "Al", "Al", "Al", "Sb", "Sb", "Sb", "Al", "Sb", "Sb", "Sb", "Al", "Sb", "Al", "Al", "Al", "Al", "Sb", "Al", "Al", "Sb", "Sb", "Sb", "Sb", "Sb", "Sb", "Sb", "Al", "Zr", "Al", "Zr", "Zr", "Zr", "Zr", "Al", "Cr", "Al", "Cr", "Cr", "Zr", "Zr", "Cr", "Zr", "Zr", "Zr", "Cr", "Cr", "Cr", "Cr", "Cr", "Cr", "Cr", "Cr", "Cr", "Cr", "Cr", "Cr", "Cr", "Cr", "Cr", "Zr", "Zr", "Zr", "Zr", "Zr", "Cr", "Cr", "Cr", "Cr", "Cr", "Zr", "Zr", "Zr", "Zr", "Zr", "Cr", "Cr", "Cr", "Cr", "Cr", "Cr", "Cr", "Cr", "Cr", "Cr", "Cr", "Cr", "Cr", "Cr", "Cr", "Zr", "Zr", "Zr", "Zr", "Zr", "Cr", "Cr", "Cr", "Cr", "Cr", "Zr", "Zr", "Zr", "Zr", "Zr"], "cartesian_positions_angstrom": [[-3.856, -6.492, -16.354], [-3.84, -9.059, -16.386], [-10.362, -7.799, -16.349], [-8.213, -9.067, -16.338], [-6.037, -5.275, -16.26], [-5.99, -10.303, -16.285], [-8.208, -11.564, -16.233], [-12.569, -11.516, -16.212], [-8.239, -6.562, -16.233], [-3.793, -4.021, -16.136], [-5.989, -0.383, -16.147], [-3.809, -1.604, -16.099], [-8.19, -1.634, -16.101], [-8.197, -4.071, -16.12], [-1.611, -2.869, -16.07], [-6.081, -7.789, -15.01], [-10.402, -10.266, -14.851], [-5.998, -2.833, -14.56], [-1.594, -0.339, -14.575], [-10.375, -5.409, -14.589], [-3.276, -7.739, -14.582], [-7.414, -10.177, -14.422], [-7.54, -5.519, -14.223], [-7.427, -0.386, -14.17], [-3.075, -2.782, -13.917], [-4.601, -5.388, -13.769], [-4.489, -10.066, -13.709], [-9.004, -8.035, -13.727], [-8.83, -2.92, -13.468], [-4.546, -0.23, -13.462], [-2.926, -7.232, -12.204], [-0.109, -0.234, -12.042], [-8.856, -5.774, -12.034], [-6.274, -7.606, -12.057], [-10.947, -11.04, -12.009], [-6.756, -10.93, -11.937], [-6.532, -4.402, -11.866], [-2.46, -4.414, -11.753], [-4.451, -1.319, -10.091], [-8.717, -7.728, -10.009], [-10.868, -9.419, -9.851], [-4.256, -7.782, -9.801], [-6.498, -9.378, -9.754], [-8.81, -1.563, -9.725], [-6.515, -2.924, -9.652], [-2.385, -2.88, -9.59], [-4.392, -0.081, -7.725], [-8.73, -6.206, -7.694], [-6.54, -4.667, -7.649], [-2.182, -4.656, -7.628], [-4.347, -6.186, -7.624], [-4.362, -12.319, -7.602], [-10.882, -10.84, -7.615], [-6.592, -10.858, -7.593], [-6.555, -3.09, -5.463], [-2.185, -3.09, -5.463], [-6.555, -9.27, -5.463], [-10.925, -9.27, -5.463], [-8.74, -7.725, -5.463], [-4.37, -7.725, -5.463], [-4.37, -1.545, -5.463], [-8.74, -1.545, -5.463], [-4.37, 0.0, -3.278], [0.0, 0.0, -3.278], [-4.37, -6.18, -3.278], [-8.74, -6.18, -3.278], [-6.555, -4.635, -3.278], [-2.185, -4.635, -3.278], [-6.555, -10.816, -3.278], [-10.925, -10.816, -3.278], [-6.555, -9.27, -1.092], [-10.925, -9.27, -1.092], [-2.185, -3.09, -1.092], [-6.555, -3.09, -1.092], [-4.37, -1.545, -1.092], [-8.74, -1.545, -1.092], [-4.37, -7.725, -1.092], [-8.74, -7.725, -1.092], [-4.37, -6.18, 1.092], [-8.74, -6.18, 1.092], [0.0, 0.0, 1.092], [-4.37, 0.0, 1.092], [-6.555, -10.816, 1.092], [-10.925, -10.816, 1.092], [-2.185, -4.635, 1.092], [-6.555, -4.635, 1.092], [-2.185, -3.09, 3.278], [-6.555, -3.09, 3.278], [-10.925, -9.27, 3.278], [-6.555, -9.27, 3.278], [-4.37, -7.725, 3.278], [-8.74, -7.725, 3.278], [-8.74, -1.545, 3.278], [-4.37, -1.545, 3.278], [0.0, 0.0, 5.463], [-4.37, 0.0, 5.463], [-8.74, -6.18, 5.463], [-4.37, -6.18, 5.463], [-2.185, -4.635, 5.463], [-6.555, -4.635, 5.463], [-10.925, -10.816, 5.463], [-6.555, -10.816, 5.463], [-6.56, -3.053, 7.599], [-8.74, -7.771, 7.615], [-6.518, -9.256, 7.611], [-2.207, -3.064, 7.612], [-10.952, -9.287, 7.646], [-4.379, -1.513, 7.678], [-8.753, -1.541, 7.693], [-4.356, -7.687, 7.712], [-8.776, -6.156, 9.718], [-6.553, -4.671, 9.719], [-2.204, -4.642, 9.76], [-6.504, -10.816, 9.783], [-8.713, -12.292, 9.846], [-10.954, -10.836, 9.85], [-8.735, -0.048, 9.924], [-4.371, -6.221, 9.988], [-6.542, -9.141, 11.835], [-6.585, -3.112, 11.824], [-8.825, -7.763, 11.834], [-11.1, -9.165, 11.92], [-2.078, -3.142, 11.937], [-4.283, -1.543, 12.022], [-8.754, -1.401, 12.324], [-4.462, -7.573, 12.315], [-6.965, -10.7, 13.922], [-2.523, -4.865, 13.954], [-6.65, -4.714, 13.996], [-11.12, -10.743, 14.052], [-8.957, -6.288, 14.036], [-6.366, -1.483, 14.21], [-2.853, -1.359, 14.465], [-4.716, -11.975, 15.377], [-4.555, -6.392, 15.455], [-9.032, -3.552, 15.547], [-9.08, -8.965, 15.502], [-6.085, -8.966, 15.888], [-10.4, -6.357, 16.167], [-4.694, -1.493, 16.389], [-10.394, -11.56, 16.427], [-6.054, -3.815, 16.421], [-3.205, -9.035, 16.557], [-7.544, -6.397, 16.559], [-1.781, -1.484, 16.706], [-3.208, -3.874, 16.682], [-7.585, -11.448, 16.697], [-7.514, -1.491, 17.034], [-9.744, -5.224, 18.107], [-5.376, -7.734, 18.075], [-7.532, -8.936, 18.091], [-5.392, -10.161, 18.127], [-3.216, -6.469, 18.113], [-9.75, -7.715, 18.098], [-7.536, -4.016, 18.241], [-11.965, -11.373, 18.272], [-9.732, -10.109, 18.21], [-5.332, -5.276, 18.198], [-0.995, -0.215, 18.404], [-9.73, -2.795, 18.39], [-5.382, -0.211, 18.448], [-5.369, -2.775, 18.453], [-3.26, -1.496, 18.528], [-7.566, -1.521, 19.964], [-7.56, -11.352, 19.833], [-3.224, -8.931, 19.693], [-7.569, -6.491, 19.679], [-3.182, -4.028, 19.816], [-4.658, -6.475, 20.212], [-9.014, -4.015, 20.289], [-4.636, -1.512, 20.457], [-4.648, -11.403, 20.361], [-9.056, -8.918, 20.227], [-6.112, -4.035, 20.877], [-1.725, -1.519, 20.973], [-10.489, -11.363, 20.901], [-6.112, -8.929, 20.749], [-10.479, -6.478, 20.743], [-3.941, -5.257, 22.346], [-8.294, -2.76, 22.476], [-3.912, -0.251, 22.481], [-3.946, -10.174, 22.388], [-8.316, -7.715, 22.312], [-3.95, -7.695, 22.299], [-8.312, -5.23, 22.359], [-3.911, -2.78, 22.473], [-8.284, -0.295, 22.503], [-8.308, -10.146, 22.38], [-6.15, -6.483, 22.334], [-1.729, -4.0, 22.412], [-6.095, -1.517, 22.482], [-6.11, -11.4, 22.441], [-10.51, -8.925, 22.349], [-6.13, -3.981, 23.969], [-1.74, -1.514, 24.062], [-10.49, -11.412, 24.001], [-6.129, -8.956, 23.89], [-10.498, -6.459, 23.86], [-3.221, -8.951, 24.434], [-7.604, -6.47, 24.441], [-3.214, -3.981, 24.47], [-7.545, -1.512, 24.586], [-7.574, -11.406, 24.531], [-4.687, -6.469, 24.856], [-9.027, -3.971, 25.04], [-4.648, -1.5, 25.09], [-4.655, -11.426, 25.074], [-9.043, -8.954, 24.918]]}, "structure_relaxed_in_r2scan": {"lattice_angstrom": [[-8.74, 0.0, 0.0], [-4.37, -12.361, 0.0], [1.393, 1.353, 42.774]], "species": ["Cr", "Cr", "Cr", "Cr", "Cr", "Cr", "Cr", "Cr", "Cr", "Cr", "Cr", "Cr", "Cr", "Cr", "Cr", "Zr", "Zr", "Zr", "Zr", "Zr", "Cr", "Cr", "Cr", "Cr", "Al", "Zr", "Zr", "Zr", "Zr", "Zr", "Al", "Al", "Al", "Zr", "Sb", "Sb", "Sb", "Sb", "Sb", "Sb", "Al", "Sb", "Al", "Sb", "Al", "Al", "Al", "Al", "Sb", "Sb", "Al", "Al", "Sb", "Sb", "Al", "Al", "Al", "Al", "Sb", "Sb", "Sb", "Sb", "Al", "Al", "Al", "Al", "Sb", "Sb", "Sb", "Sb", "Al", "Al", "Al", "Al", "Sb", "Sb", "Sb", "Sb", "Al", "Al", "Al", "Al", "Sb", "Sb", "Sb", "Sb", "Al", "Al", "Al", "Al", "Sb", "Sb", "Sb", "Sb", "Al", "Al", "Al", "Al", "Sb", "Sb", "Sb", "Sb", "Al", "Sb", "Al", "Al", "Al", "Sb", "Sb", "Sb", "Al", "Sb", "Sb", "Sb", "Al", "Sb", "Al", "Al", "Al", "Al", "Sb", "Al", "Al", "Sb", "Sb", "Sb", "Sb", "Sb", "Sb", "Sb", "Al", "Zr", "Al", "Zr", "Zr", "Zr", "Zr", "Al", "Cr", "Al", "Cr", "Cr", "Zr", "Zr", "Cr", "Zr", "Zr", "Zr", "Cr", "Cr", "Cr", "Cr", "Cr", "Cr", "Cr", "Cr", "Cr", "Cr", "Cr", "Cr", "Cr", "Cr", "Cr", "Zr", "Zr", "Zr", "Zr", "Zr", "Cr", "Cr", "Cr", "Cr", "Cr", "Zr", "Zr", "Zr", "Zr", "Zr", "Cr", "Cr", "Cr", "Cr", "Cr", "Cr", "Cr", "Cr", "Cr", "Cr", "Cr", "Cr", "Cr", "Cr", "Cr", "Zr", "Zr", "Zr", "Zr", "Zr", "Cr", "Cr", "Cr", "Cr", "Cr", "Zr", "Zr", "Zr", "Zr", "Zr"], "cartesian_positions_angstrom": [[-3.839, -6.52, -16.336], [-3.838, -9.062, -16.376], [-10.366, -7.807, -16.353], [-8.235, -9.081, -16.337], [-6.031, -5.272, -16.279], [-5.985, -10.301, -16.303], [-8.2, -11.561, -16.252], [-12.573, -11.504, -16.242], [-8.253, -6.564, -16.24], [-3.824, -4.035, -16.175], [-6.023, -0.385, -16.144], [-3.834, -1.568, -16.132], [-8.214, -1.633, -16.119], [-8.206, -4.083, -16.144], [-1.596, -2.855, -16.113], [-6.11, -7.793, -15.012], [-10.4, -10.288, -14.893], [-6.02, -2.808, -14.575], [-1.574, -0.306, -14.621], [-10.379, -5.4, -14.631], [-3.327, -7.734, -14.517], [-7.428, -10.14, -14.377], [-7.536, -5.534, -14.209], [-7.378, -0.385, -14.159], [-3.077, -2.772, -14.002], [-4.599, -5.354, -13.814], [-4.475, -10.084, -13.755], [-9.032, -8.036, -13.697], [-8.862, -2.941, -13.487], [-4.531, -0.23, -13.465], [-3.009, -7.146, -12.172], [-0.137, -0.236, -12.04], [-8.905, -5.768, -12.035], [-6.253, -7.559, -12.153], [-10.932, -11.046, -12.036], [-6.745, -10.895, -11.938], [-6.558, -4.397, -11.899], [-2.494, -4.372, -11.807], [-4.454, -1.302, -10.13], [-8.686, -7.735, -10.038], [-10.862, -9.418, -9.884], [-4.256, -7.787, -9.777], [-6.476, -9.38, -9.755], [-8.816, -1.559, -9.734], [-6.517, -2.922, -9.682], [-2.391, -2.88, -9.611], [-4.395, -0.088, -7.745], [-8.735, -6.216, -7.716], [-6.557, -4.651, -7.65], [-2.184, -4.65, -7.631], [-4.361, -6.172, -7.625], [-4.357, -12.313, -7.615], [-10.878, -10.829, -7.623], [-6.593, -10.858, -7.586], [-6.555, -3.09, -5.463], [-2.185, -3.09, -5.463], [-6.555, -9.27, -5.463], [-10.925, -9.27, -5.463], [-8.74, -7.725, -5.463], [-4.37, -7.725, -5.463], [-4.37, -1.545, -5.463], [-8.74, -1.545, -5.463], [-4.37, 0.0, -3.278], [0.0, 0.0, -3.278], [-4.37, -6.18, -3.278], [-8.74, -6.18, -3.278], [-6.555, -4.635, -3.278], [-2.185, -4.635, -3.278], [-6.555, -10.816, -3.278], [-10.925, -10.816, -3.278], [-6.555, -9.27, -1.092], [-10.925, -9.27, -1.092], [-2.185, -3.09, -1.092], [-6.555, -3.09, -1.092], [-4.37, -1.545, -1.092], [-8.74, -1.545, -1.092], [-4.37, -7.725, -1.092], [-8.74, -7.725, -1.092], [-4.37, -6.18, 1.092], [-8.74, -6.18, 1.092], [0.0, 0.0, 1.092], [-4.37, 0.0, 1.092], [-6.555, -10.816, 1.092], [-10.925, -10.816, 1.092], [-2.185, -4.635, 1.092], [-6.555, -4.635, 1.092], [-2.185, -3.09, 3.278], [-6.555, -3.09, 3.278], [-10.925, -9.27, 3.278], [-6.555, -9.27, 3.278], [-4.37, -7.725, 3.278], [-8.74, -7.725, 3.278], [-8.74, -1.545, 3.278], [-4.37, -1.545, 3.278], [0.0, 0.0, 5.463], [-4.37, 0.0, 5.463], [-8.74, -6.18, 5.463], [-4.37, -6.18, 5.463], [-2.185, -4.635, 5.463], [-6.555, -4.635, 5.463], [-10.925, -10.816, 5.463], [-6.555, -10.816, 5.463], [-6.57, -3.058, 7.611], [-8.753, -7.759, 7.618], [-6.536, -9.262, 7.626], [-2.215, -3.066, 7.625], [-10.96, -9.286, 7.652], [-4.39, -1.512, 7.674], [-8.763, -1.536, 7.684], [-4.373, -7.689, 7.711], [-8.802, -6.155, 9.745], [-6.577, -4.667, 9.734], [-2.229, -4.638, 9.773], [-6.534, -10.817, 9.791], [-8.734, -12.311, 9.869], [-10.967, -10.832, 9.846], [-8.754, -0.043, 9.931], [-4.392, -6.232, 10.013], [-6.546, -9.119, 11.835], [-6.677, -3.115, 11.845], [-8.84, -7.754, 11.863], [-11.117, -9.169, 11.935], [-2.088, -3.172, 11.979], [-4.301, -1.585, 12.037], [-8.808, -1.377, 12.326], [-4.465, -7.564, 12.355], [-6.953, -10.649, 13.935], [-2.498, -4.886, 14.006], [-6.639, -4.713, 14.021], [-11.098, -10.747, 14.069], [-8.934, -6.329, 14.09], [-6.391, -1.46, 14.229], [-2.885, -1.151, 14.415], [-4.728, -12.036, 15.296], [-4.563, -6.408, 15.463], [-9.022, -3.615, 15.619], [-9.062, -8.997, 15.527], [-6.087, -8.933, 15.962], [-10.446, -6.424, 16.212], [-4.65, -1.5, 16.352], [-10.397, -11.604, 16.438], [-6.031, -3.789, 16.418], [-3.2, -9.036, 16.581], [-7.547, -6.351, 16.628], [-1.807, -1.46, 16.653], [-3.2, -3.909, 16.725], [-7.584, -11.414, 16.729], [-7.488, -1.498, 17.003], [-9.73, -5.189, 18.178], [-5.338, -7.683, 18.115], [-7.543, -8.913, 18.146], [-5.393, -10.142, 18.178], [-3.153, -6.471, 18.114], [-9.715, -7.721, 18.121], [-7.56, -3.99, 18.282], [-11.985, -11.4, 18.285], [-9.732, -10.133, 18.218], [-5.318, -5.274, 18.215], [-0.978, -0.223, 18.368], [-9.73, -2.771, 18.373], [-5.349, -0.23, 18.426], [-5.351, -2.783, 18.428], [-3.208, -1.485, 18.479], [-7.549, -1.515, 19.953], [-7.544, -11.347, 19.84], [-3.19, -8.932, 19.705], [-7.543, -6.469, 19.711], [-3.166, -4.021, 19.831], [-4.62, -6.47, 20.252], [-9.0, -4.006, 20.341], [-4.623, -1.511, 20.443], [-4.632, -11.393, 20.387], [-9.016, -8.915, 20.265], [-6.087, -4.018, 20.876], [-1.711, -1.507, 20.951], [-10.467, -11.37, 20.89], [-6.077, -8.918, 20.762], [-10.45, -6.476, 20.755], [-3.904, -5.236, 22.348], [-8.277, -2.762, 22.454], [-3.895, -0.262, 22.464], [-3.901, -10.165, 22.386], [-8.268, -7.696, 22.319], [-3.902, -7.705, 22.316], [-8.274, -5.227, 22.369], [-3.902, -2.75, 22.448], [-8.268, -0.284, 22.476], [-8.268, -10.163, 22.382], [-6.1, -6.478, 22.347], [-1.716, -3.991, 22.407], [-6.082, -1.511, 22.47], [-6.085, -11.402, 22.426], [-10.455, -8.926, 22.338], [-6.094, -3.968, 23.965], [-1.714, -1.508, 24.043], [-10.459, -11.411, 23.99], [-6.084, -8.951, 23.889], [-10.455, -6.454, 23.863], [-3.173, -8.938, 24.392], [-7.557, -6.46, 24.41], [-3.176, -3.976, 24.437], [-7.522, -1.504, 24.54], [-7.536, -11.401, 24.501], [-4.64, -6.454, 24.855], [-8.984, -3.963, 25.014], [-4.621, -1.487, 25.077], [-4.614, -11.412, 25.047], [-8.99, -8.95, 24.896]]}}, {"contact_face": "(110)", "contact_strains_percent": [0.4, 0.4], "area_angstrom2": 108.0, "formula": "Al45Cr66Sb48Zr39", "electron_barrier_eV": 0.74, "hole_barrier_eV": 0.83, "interface_energy_J_per_m2": 0.56, "rough_electron_barriers_at_the_semiconductors_upper_and_lower_faces_from_the_field_in_its_middle_eV": [0.67, 0.82], "depth_of_the_deepest_atom_whose_bonding_differs_from_the_bulks_angstrom": 4.4, "k_mesh": [4, 2, 1], "largest_force_eV_per_angstrom": 0.083, "relaxation_settled": true, "thickest_mixed_layer_angstrom": 1.4, "contact_atoms": 105, "contact_atoms_over_3.6_angstrom_from_the_semiconductors": 66, "structure_from_the_learned_potential": {"lattice_angstrom": [[8.74, 0.0, 0.0], [0.0, 12.361, 0.0], [0.243, -3.405, 39.521]], "species": ["Cr", "Cr", "Cr", "Zr", "Cr", "Zr", "Cr", "Zr", "Zr", "Cr", "Zr", "Zr", "Cr", "Cr", "Cr", "Cr", "Cr", "Cr", "Zr", "Cr", "Zr", "Cr", "Zr", "Zr", "Cr", "Cr", "Zr", "Cr", "Zr", "Cr", "Al", "Al", "Al", "Al", "Sb", "Sb", "Sb", "Sb", "Zr", "Zr", "Sb", "Al", "Sb", "Sb", "Sb", "Al", "Al", "Al", "Al", "Sb", "Al", "Al", "Sb", "Al", "Sb", "Sb", "Al", "Al", "Al", "Al", "Sb", "Sb", "Sb", "Sb", "Al", "Al", "Al", "Al", "Sb", "Sb", "Sb", "Sb", "Al", "Al", "Al", "Al", "Sb", "Sb", "Sb", "Sb", "Al", "Al", "Al", "Al", "Sb", "Sb", "Sb", "Sb", "Al", "Al", "Al", "Al", "Sb", "Sb", "Sb", "Sb", "Al", "Al", "Al", "Al", "Sb", "Sb", "Sb", "Sb", "Al", "Sb", "Al", "Al", "Sb", "Al", "Sb", "Sb", "Sb", "Sb", "Al", "Zr", "Sb", "Sb", "Al", "Al", "Sb", "Sb", "Al", "Sb", "Sb", "Al", "Cr", "Zr", "Cr", "Zr", "Cr", "Zr", "Cr", "Cr", "Zr", "Cr", "Zr", "Zr", "Cr", "Cr", "Cr", "Cr", "Cr", "Cr", "Zr", "Zr", "Cr", "Cr", "Zr", "Zr", "Zr", "Cr", "Cr", "Zr", "Cr", "Cr", "Cr", "Cr", "Cr", "Cr", "Cr", "Cr", "Zr", "Zr", "Zr", "Zr", "Zr", "Zr", "Cr", "Cr", "Cr", "Cr", "Cr", "Cr", "Cr", "Cr", "Cr", "Cr", "Cr", "Cr", "Zr", "Zr", "Zr", "Zr", "Zr", "Zr", "Cr", "Cr", "Cr", "Cr", "Cr", "Cr", "Cr", "Cr", "Cr", "Cr", "Cr", "Cr"], "cartesian_positions_angstrom": [[8.758, 8.361, -16.792], [1.484, 6.267, -16.782], [7.286, 10.432, -16.74], [5.837, 4.735, -16.801], [2.929, 4.221, -16.751], [8.741, 0.626, -16.781], [4.385, 2.156, -16.733], [8.75, 3.7, -16.788], [2.946, 8.865, -16.764], [5.826, 0.101, -16.714], [5.842, 7.84, -16.759], [2.922, 11.958, -16.741], [8.032, 6.298, -15.588], [6.55, 2.143, -15.552], [2.192, 2.171, -15.556], [0.737, 10.423, -15.54], [3.677, 6.281, -15.525], [5.066, 10.39, -15.438], [1.501, 7.829, -14.356], [7.32, 4.254, -14.345], [7.29, 8.9, -14.307], [0.032, 2.191, -14.296], [1.422, 4.704, -14.28], [4.455, 3.732, -14.26], [2.907, 10.454, -14.264], [5.865, 6.285, -14.276], [7.341, 12.009, -14.227], [1.46, 0.128, -14.234], [4.324, 0.578, -14.197], [4.451, 8.335, -14.221], [8.203, 6.395, -13.04], [3.635, 6.169, -12.951], [0.68, 10.439, -12.917], [5.133, 10.479, -12.861], [2.369, 2.313, -12.756], [6.51, 2.093, -12.673], [2.826, 8.745, -12.028], [6.067, 7.771, -11.856], [6.221, 4.848, -11.791], [0.237, 0.818, -11.736], [8.617, 4.779, -10.01], [1.898, 2.952, -9.988], [4.548, 11.173, -9.948], [0.084, 10.805, -9.912], [4.091, 4.56, -9.863], [6.461, 3.05, -9.677], [6.518, 9.404, -9.656], [2.449, 9.578, -9.534], [8.719, 6.163, -7.691], [2.174, 1.559, -7.687], [4.329, 6.114, -7.673], [0.064, 12.303, -7.655], [2.195, 7.713, -7.65], [4.392, 0.06, -7.613], [6.522, 7.679, -7.63], [6.621, 1.487, -7.58], [2.185, 3.09, -5.463], [2.185, 9.27, -5.463], [6.555, 3.09, -5.463], [6.555, 9.27, -5.463], [0.0, 10.816, -5.463], [0.0, 4.635, -5.463], [4.37, 10.816, -5.463], [4.37, 4.635, -5.463], [4.37, 6.18, -3.278], [4.37, 0.0, -3.278], [0.0, 6.18, -3.278], [0.0, 0.0, -3.278], [2.185, 1.545, -3.278], [2.185, 7.725, -3.278], [6.555, 1.545, -3.278], [6.555, 7.725, -3.278], [6.555, 9.27, -1.092], [6.555, 3.09, -1.092], [2.185, 9.27, -1.092], [2.185, 3.09, -1.092], [4.37, 4.635, -1.092], [4.37, 10.816, -1.092], [0.0, 4.635, -1.092], [0.0, 10.816, -1.092], [0.0, 0.0, 1.092], [0.0, 6.18, 1.092], [4.37, 0.0, 1.092], [4.37, 6.18, 1.092], [6.555, 7.725, 1.092], [6.555, 1.545, 1.092], [2.185, 7.725, 1.092], [2.185, 1.545, 1.092], [2.185, 3.09, 3.278], [2.185, 9.27, 3.278], [6.555, 3.09, 3.278], [6.555, 9.27, 3.278], [0.0, 10.816, 3.278], [0.0, 4.635, 3.278], [4.37, 10.816, 3.278], [4.37, 4.635, 3.278], [4.37, 6.18, 5.463], [4.37, 0.0, 5.463], [0.0, 6.18, 5.463], [0.0, 0.0, 5.463], [2.185, 1.545, 5.463], [2.185, 7.725, 5.463], [6.555, 1.545, 5.463], [6.555, 7.725, 5.463], [6.438, 3.27, 7.479], [0.252, 10.597, 7.498], [2.016, 3.108, 7.579], [6.652, 9.338, 7.624], [4.216, 4.696, 7.661], [2.522, 9.112, 7.722], [8.574, 4.828, 7.759], [4.492, 10.934, 7.793], [3.375, 6.97, 9.425], [6.609, 1.61, 9.453], [8.551, 12.187, 9.507], [1.744, 4.518, 10.039], [1.859, 1.503, 10.043], [7.158, 8.294, 10.171], [4.412, 0.078, 10.198], [7.598, 5.492, 10.525], [2.357, 10.793, 11.192], [4.112, 3.257, 11.258], [8.195, 2.952, 11.299], [1.096, 7.087, 11.355], [6.804, 11.118, 11.338], [5.305, 6.84, 11.417], [3.207, 0.827, 12.507], [6.005, 1.386, 12.56], [1.726, 2.886, 12.584], [0.352, 0.313, 12.574], [0.305, 4.916, 12.702], [0.206, 9.513, 12.702], [4.56, 11.194, 12.706], [6.104, 8.968, 12.729], [3.286, 8.566, 12.748], [7.546, 7.021, 12.818], [6.18, 4.502, 12.818], [3.163, 5.474, 12.835], [8.306, 2.864, 13.862], [2.463, 11.122, 13.925], [5.402, 7.032, 13.99], [3.908, 2.896, 13.974], [6.861, 11.178, 14.01], [1.005, 7.016, 14.069], [1.73, 1.33, 15.11], [4.637, 0.326, 15.141], [7.553, 0.842, 15.116], [0.28, 11.129, 15.147], [4.651, 9.61, 15.22], [1.715, 4.403, 15.224], [7.556, 8.561, 15.24], [6.091, 2.869, 15.176], [1.731, 9.076, 15.202], [7.567, 5.447, 15.254], [3.191, 7.016, 15.248], [4.637, 4.946, 15.241], [2.441, 11.128, 16.44], [5.362, 7.011, 16.499], [8.263, 2.847, 16.426], [6.82, 11.14, 16.464], [0.985, 6.994, 16.517], [3.892, 2.867, 16.462], [6.084, 1.335, 17.689], [0.263, 9.585, 17.725], [3.175, 5.45, 17.735], [0.267, 0.31, 17.681], [3.177, 8.556, 17.734], [6.087, 4.418, 17.73], [3.168, 0.815, 17.686], [6.084, 9.072, 17.741], [0.26, 4.914, 17.74], [4.623, 11.136, 17.714], [7.537, 7.002, 17.749], [1.71, 2.863, 17.704], [6.81, 11.126, 18.965], [0.988, 7.006, 18.995], [3.898, 2.87, 18.968], [2.443, 11.127, 18.975], [5.355, 7.001, 19.004], [8.272, 2.875, 18.976], [1.718, 1.33, 20.221], [4.627, 9.579, 20.254], [7.54, 5.46, 20.246], [4.625, 0.306, 20.225], [7.537, 8.551, 20.254], [1.724, 4.424, 20.238], [7.542, 0.822, 20.211], [1.716, 9.064, 20.249], [4.633, 4.945, 20.253], [0.255, 11.125, 20.228], [3.189, 7.002, 20.257], [6.072, 2.884, 20.232], [2.442, 11.119, 21.493], [5.364, 7.019, 21.542], [8.265, 2.879, 21.47], [6.809, 11.126, 21.479], [0.998, 7.006, 21.49], [3.898, 2.878, 21.503]]}, "structure_relaxed_in_r2scan": {"lattice_angstrom": [[8.74, 0.0, 0.0], [0.0, 12.361, 0.0], [0.271, -3.397, 39.499]], "species": ["Cr", "Cr", "Cr", "Zr", "Cr", "Zr", "Cr", "Zr", "Zr", "Cr", "Zr", "Zr", "Cr", "Cr", "Cr", "Cr", "Cr", "Cr", "Zr", "Cr", "Zr", "Cr", "Zr", "Zr", "Cr", "Cr", "Zr", "Cr", "Zr", "Cr", "Al", "Al", "Al", "Al", "Sb", "Sb", "Sb", "Sb", "Zr", "Zr", "Sb", "Al", "Sb", "Sb", "Sb", "Al", "Al", "Al", "Al", "Sb", "Al", "Al", "Sb", "Al", "Sb", "Sb", "Al", "Al", "Al", "Al", "Sb", "Sb", "Sb", "Sb", "Al", "Al", "Al", "Al", "Sb", "Sb", "Sb", "Sb", "Al", "Al", "Al", "Al", "Sb", "Sb", "Sb", "Sb", "Al", "Al", "Al", "Al", "Sb", "Sb", "Sb", "Sb", "Al", "Al", "Al", "Al", "Sb", "Sb", "Sb", "Sb", "Al", "Al", "Al", "Al", "Sb", "Sb", "Sb", "Sb", "Al", "Sb", "Al", "Al", "Sb", "Al", "Sb", "Sb", "Sb", "Sb", "Al", "Zr", "Sb", "Sb", "Al", "Al", "Sb", "Sb", "Al", "Sb", "Sb", "Al", "Cr", "Zr", "Cr", "Zr", "Cr", "Zr", "Cr", "Cr", "Zr", "Cr", "Zr", "Zr", "Cr", "Cr", "Cr", "Cr", "Cr", "Cr", "Zr", "Zr", "Cr", "Cr", "Zr", "Zr", "Zr", "Cr", "Cr", "Zr", "Cr", "Cr", "Cr", "Cr", "Cr", "Cr", "Cr", "Cr", "Zr", "Zr", "Zr", "Zr", "Zr", "Zr", "Cr", "Cr", "Cr", "Cr", "Cr", "Cr", "Cr", "Cr", "Cr", "Cr", "Cr", "Cr", "Zr", "Zr", "Zr", "Zr", "Zr", "Zr", "Cr", "Cr", "Cr", "Cr", "Cr", "Cr", "Cr", "Cr", "Cr", "Cr", "Cr", "Cr"], "cartesian_positions_angstrom": [[8.738, 8.354, -16.78], [1.475, 6.268, -16.776], [7.268, 10.407, -16.748], [5.815, 4.742, -16.806], [2.906, 4.227, -16.767], [8.732, 0.619, -16.795], [4.356, 2.157, -16.776], [8.731, 3.702, -16.801], [2.933, 8.862, -16.754], [5.813, 0.08, -16.743], [5.823, 7.827, -16.744], [2.898, 11.946, -16.768], [8.038, 6.315, -15.586], [6.507, 2.121, -15.621], [2.198, 2.188, -15.59], [0.717, 10.39, -15.536], [3.641, 6.279, -15.504], [5.049, 10.376, -15.457], [1.492, 7.82, -14.353], [7.253, 4.34, -14.386], [7.274, 8.893, -14.294], [0.046, 2.09, -14.355], [1.374, 4.684, -14.294], [4.397, 3.724, -14.328], [2.901, 10.445, -14.295], [5.815, 6.24, -14.247], [7.3, 11.977, -14.281], [1.402, 0.151, -14.253], [4.291, 0.581, -14.277], [4.433, 8.324, -14.206], [8.224, 6.389, -13.015], [3.588, 6.136, -12.899], [0.657, 10.461, -12.932], [5.094, 10.495, -12.861], [2.344, 2.298, -12.788], [6.453, 2.082, -12.806], [2.797, 8.775, -12.045], [6.111, 7.725, -11.845], [6.23, 4.8, -11.844], [0.148, 0.82, -11.774], [8.639, 4.758, -10.005], [1.911, 2.944, -9.994], [4.577, 11.173, -9.955], [0.1, 10.843, -9.875], [4.099, 4.571, -9.878], [6.482, 3.031, -9.7], [6.553, 9.403, -9.677], [2.466, 9.599, -9.533], [8.729, 6.151, -7.704], [2.206, 1.56, -7.675], [4.345, 6.123, -7.689], [0.076, 12.332, -7.641], [2.2, 7.721, -7.654], [4.421, 0.051, -7.616], [6.54, 7.69, -7.635], [6.628, 1.507, -7.576], [2.185, 3.09, -5.463], [2.185, 9.27, -5.463], [6.555, 3.09, -5.463], [6.555, 9.27, -5.463], [0.0, 10.816, -5.463], [0.0, 4.635, -5.463], [4.37, 10.816, -5.463], [4.37, 4.635, -5.463], [4.37, 6.18, -3.278], [4.37, 0.0, -3.278], [0.0, 6.18, -3.278], [0.0, 0.0, -3.278], [2.185, 1.545, -3.278], [2.185, 7.725, -3.278], [6.555, 1.545, -3.278], [6.555, 7.725, -3.278], [6.555, 9.27, -1.092], [6.555, 3.09, -1.092], [2.185, 9.27, -1.092], [2.185, 3.09, -1.092], [4.37, 4.635, -1.092], [4.37, 10.816, -1.092], [0.0, 4.635, -1.092], [0.0, 10.816, -1.092], [0.0, 0.0, 1.092], [0.0, 6.18, 1.092], [4.37, 0.0, 1.092], [4.37, 6.18, 1.092], [6.555, 7.725, 1.092], [6.555, 1.545, 1.092], [2.185, 7.725, 1.092], [2.185, 1.545, 1.092], [2.185, 3.09, 3.278], [2.185, 9.27, 3.278], [6.555, 3.09, 3.278], [6.555, 9.27, 3.278], [0.0, 10.816, 3.278], [0.0, 4.635, 3.278], [4.37, 10.816, 3.278], [4.37, 4.635, 3.278], [4.37, 6.18, 5.463], [4.37, 0.0, 5.463], [0.0, 6.18, 5.463], [0.0, 0.0, 5.463], [2.185, 1.545, 5.463], [2.185, 7.725, 5.463], [6.555, 1.545, 5.463], [6.555, 7.725, 5.463], [6.42, 3.264, 7.492], [0.235, 10.591, 7.49], [1.939, 3.081, 7.568], [6.613, 9.361, 7.636], [4.165, 4.654, 7.636], [2.509, 9.1, 7.76], [8.55, 4.834, 7.755], [4.462, 10.971, 7.824], [3.407, 6.933, 9.45], [6.671, 1.602, 9.463], [8.578, 12.124, 9.552], [1.749, 4.485, 10.041], [1.86, 1.495, 10.074], [7.216, 8.32, 10.172], [4.433, 0.136, 10.222], [7.589, 5.491, 10.5], [2.362, 10.795, 11.214], [4.156, 3.301, 11.23], [8.2, 2.956, 11.304], [1.091, 7.033, 11.374], [6.78, 11.119, 11.355], [5.341, 6.844, 11.409], [3.207, 0.83, 12.496], [6.006, 1.397, 12.561], [1.736, 2.888, 12.56], [0.345, 0.307, 12.594], [0.326, 4.882, 12.69], [0.203, 9.514, 12.711], [4.544, 11.21, 12.728], [6.074, 8.967, 12.736], [3.261, 8.555, 12.768], [7.554, 7.027, 12.844], [6.198, 4.514, 12.834], [3.19, 5.479, 12.822], [8.3, 2.861, 13.872], [2.457, 11.134, 13.939], [5.392, 7.04, 14.004], [3.929, 2.922, 13.957], [6.872, 11.182, 14.008], [1.029, 7.036, 14.056], [1.745, 1.346, 15.103], [4.645, 0.34, 15.128], [7.566, 0.853, 15.11], [0.278, 11.134, 15.144], [4.655, 9.626, 15.215], [1.719, 4.413, 15.207], [7.549, 8.56, 15.235], [6.12, 2.886, 15.17], [1.734, 9.082, 15.198], [7.589, 5.47, 15.256], [3.203, 7.014, 15.225], [4.646, 4.95, 15.227], [2.455, 11.145, 16.434], [5.378, 7.019, 16.513], [8.286, 2.866, 16.435], [6.823, 11.147, 16.458], [0.995, 7.002, 16.513], [3.901, 2.876, 16.452], [6.098, 1.347, 17.672], [0.273, 9.593, 17.706], [3.184, 5.456, 17.723], [0.275, 0.317, 17.66], [3.183, 8.56, 17.715], [6.098, 4.424, 17.72], [3.181, 0.833, 17.67], [6.094, 9.084, 17.725], [0.274, 4.93, 17.725], [4.632, 11.147, 17.692], [7.548, 7.008, 17.737], [1.724, 2.873, 17.689], [6.823, 11.135, 18.946], [0.998, 7.007, 18.973], [3.909, 2.883, 18.953], [2.454, 11.134, 18.942], [5.366, 7.006, 18.985], [8.286, 2.884, 18.951], [1.73, 1.339, 20.198], [4.637, 9.586, 20.223], [7.549, 5.462, 20.237], [4.633, 0.315, 20.197], [7.547, 8.555, 20.225], [1.731, 4.425, 20.222], [7.552, 0.834, 20.185], [1.724, 9.067, 20.21], [4.642, 4.942, 20.228], [0.27, 11.13, 20.191], [3.19, 7.005, 20.232], [6.094, 2.889, 20.212], [2.447, 11.122, 21.436], [5.362, 7.006, 21.488], [8.277, 2.887, 21.437], [6.83, 11.144, 21.429], [1.006, 7.004, 21.447], [3.91, 2.89, 21.454]]}}], "notes_on_the_results": {"notes": ["in 1 of its 2 cells the two crystals have mixed, so the interface isn't abrupt: the barrier there is that of the mixed layer found, and not of the contact's own crystal and face, and the interface energy includes the heat of that reaction, as far as this thin cell and short search let it go", "the search could add or remove atoms at the chemical potentials given, as if from a reservoir, and the interface energy includes what that gained; had the two crystals been their only source, with pure elements left over, the same cells would give 0.48 J/m², or less if those elements reacted in turn"]}, "run_times": ["structure search with the learned potential PET-MAD, 3 runs (146 to 208 atoms): 887 to 958 s each on 16 vCPUs (AMD EPYC).", "r²SCAN relaxation in our DFT code, 2 runs (198 to 208 atoms): 373 to 447 s each on 60 vCPUs (AMD EPYC, Intel Xeon).", "r²SCAN single point in our DFT code (208 atoms): 344 s on 60 vCPUs (AMD EPYC).", "r²SCAN single point in our DFT code (198 atoms): 185 s on 60 vCPUs (Intel Xeon)."]}